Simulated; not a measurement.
{"material": "amorphous SiO₂/largely crystalline HfO₂ with an oxide layer of Pm, at 10.9×10¹⁴ cations/cm²", "family": "thinner and thicker dipole layers between amorphous silica and largely crystalline hafnia", "design": {"dopant": "Pm", "codopant": null, "share": 50, "cations": 12}, "added_cations_1e14_per_cm2": {"Pm": 10.88}, "method": "Learned potentials made this structure. NEP89 quenched the two films, and PET-MAD relaxed them, and then, with every mass set to 25 u, melted the middle of the stack at 5000 K, held it at 3200 K for 4.5 ps, cooled it to 1400 K in 9 ps and then to 100 K, and relaxed it. r²SCAN in our DFT code at 500 eV (PAW, Γ point, dipole correction) then relaxed it for up to 12 steps, towards 0.12 eV/Å. Atoms tagged 0 stayed where the potentials put them, and those tagged 2 moved as one body. The undoped stacks' and crystalline oxides' values were calculated beforehand in our DFT code, with the same PAW files. A threshold shift is the vacuum step of a blank, which is the same stack with a layer of HfO₂, less this stack's. The learned potential is poor for open 4f shells, so it melted La in place of Pm, and only the DFT relaxation tells the two apart. There Pm is trivalent, with its 4f electrons held in the core, so their levels are left out of the gap. The blank's layer has as many cations as this one. What HSE06 adds to the blank is taken from a blank with eight. No cell was tested for whether bonds still join the silica to the hafnia.", "check_against_measurements": "At this dose the method failed its check. With La, Al and Y, mean shifts from the blank were 0.37 V off, where predicting no shift gives 0.29, though the three came out in the measured order. From the stack with no layer, which wasn't the check's zero, they were 0.20 V off. The measured values were interpolated or scaled from other doses, and the other elements and quantities are unchecked at this one. No measured shift was compared for Pm.", "limits": "There is no silicon channel, gate metal or fixed charge, and the layer was put at the interface by hand. The potentials have no explicit long-range electrostatics. PET-MAD's energies favour large dipoles more than r²SCAN's do, so it probably exaggerates differences between layers. The slab's free faces can set its gap. The melt's height is fixed by an assumed volume for each oxide, which the added thickness mostly repeats.", "note": "This is one small glass. Its step scatters from glass to glass by 0.6 to 1.2 V, depending on the layer, so only the mean of many is a prediction. A state's shares are as our DFT code divides it among the atoms, and another division would give other shares.", "caution": "Some of these results are doubtful; see the notes after them.", "zero_of_the_shifts": "The blank only adds HfO₂ to HfO₂, which should shift nothing, yet its vacuum step lies 0.41 ± 0.05 V from that of the stack with no layer, for an unknown cause. So the zero of these shifts is unsure by about that much, and those from the blank were mostly more negative than the measured ones.", "threshold_shift_of_all_cells_V": {"mean": -0.833, "standard_error": 0.078, "cells": 128, "mean_from_the_stack_with_no_layer": -0.423}, "r2SCAN": {"vacuum_step_hafnia_less_silica_eV": -0.94, "slab_gap_eV": 4.371, "highest_filled_state_shares": {"O": 0.95, "Si": 0.0, "Hf": 0.03, "Pm": 0.02}, "lowest_empty_state_shares": {"O": 0.42, "Si": 0.0, "Hf": 0.55, "Pm": 0.03}, "threshold_shift_V": -0.345, "largest_force_left_eV_per_angstrom": 0.273, "dopants": {"Pm": {"effective_coordination_number": 5.45, "oxygen_bond_angstrom": 2.37, "share_of_its_oxygens_on_Si": 0.44, "share_of_its_oxygens_on_Hf": 0.59}}, "Si_O_Si_bridges": 40, "oxygens_on_one_Si": 16, "O_O_bonds": 0}, "structure_from_the_learned_potentials": {"cell_angstrom": [10.5, 10.5, 31.0], "elements": "O O Si Si Si Si O Si O O O Si O O O O O O O O Si Si Si Si O O O O O O O Si O O O O O O Si O Si O O O Si Si Si Si O O Si Si Si O O O Si O O O O O O Si Si Si O O O O O O Hf O O O Hf O Hf O O Hf Hf O Hf O O O O Hf O Hf Hf O O O O O O O O O O O O O O O O Hf O O Hf Hf O Hf O O O O Hf Hf Hf O Hf Hf Hf Hf O O O O O O Hf O O O O Hf Hf O O Hf O O Pm O O Pm Pm Pm Pm Pm O O O Pm O O Pm Pm O O O O Pm O Pm O O O Pm O", "tags": "010000111110011101010010010000100010011011011011111011111011000100110000112111222221222122211122112221212111111212222112121212211211222112112121111111111111111111111111111111", "positions_angstrom": [[1.488, 1.186, 7.028], [3.51, 1.414, 9.984], [5.208, 3.607, 6.372], [2.001, 6.512, 8.593], [0.108, 1.765, 7.723], [2.524, 10.424, 6.802], [1.741, 2.236, 15.545], [0.914, 5.54, 14.145], [3.546, 3.136, 11.906], [3.604, 0.428, 12.4], [9.174, 2.593, 10.995], [10.142, 4.735, 8.022], [2.964, 9.984, 8.321], [9.807, 0.042, 10.222], [4.51, 9.53, 10.346], [1.012, 6.615, 15.372], [0.076, 7.246, 5.229], [2.714, 6.943, 18.064], [6.92, 10.474, 6.241], [7.761, 7.173, 13.256], [5.449, 0.636, 6.575], [6.545, 5.991, 6.514], [4.285, 4.621, 11.796], [3.738, 6.014, 6.237], [5.057, 3.62, 7.989], [6.802, 3.802, 9.862], [7.717, 6.801, 5.758], [5.443, 2.107, 5.895], [2.614, 6.814, 5.404], [1.752, 9.341, 5.87], [2.055, 7.017, 10.123], [5.653, 4.68, 9.052], [9.348, 0.839, 7.213], [1.266, 7.563, 7.597], [2.246, 4.583, 14.32], [9.539, 5.99, 7.202], [3.376, 6.123, 7.822], [2.583, 8.509, 12.098], [8.322, 3.934, 10.473], [9.103, 8.836, 6.343], [4.005, 9.352, 11.913], [0.501, 1.982, 9.252], [10.342, 3.314, 7.242], [7.281, 0.247, 10.859], [7.507, 0.746, 12.449], [9.23, 7.217, 6.158], [2.94, 1.67, 11.481], [4.092, 6.422, 18.76], [4.635, 5.123, 10.214], [9.147, 4.509, 9.232], [10.375, 1.516, 10.656], [4.172, 0.146, 9.2], [2.206, 6.956, 11.741], [4.116, 3.226, 15.805], [8.244, 5.042, 11.614], [0.947, 6.567, 12.746], [2.552, 3.645, 15.622], [7.96, 9.428, 8.438], [1.261, 1.581, 11.622], [8.463, 8.402, 10.847], [6.523, 4.466, 5.946], [3.907, 4.44, 5.809], [3.986, 0.092, 6.055], [8.348, 9.786, 10.04], [1.427, 7.761, 5.98], [8.323, 10.082, 7.011], [5.59, 4.883, 12.651], [3.248, 5.818, 12.133], [5.176, 6.732, 6.047], [1.083, 5.178, 8.633], [6.45, 5.825, 8.164], [5.37, 0.556, 8.194], [7.07, 1.857, 21.614], [7.234, 0.675, 20.044], [7.416, 4.338, 23.949], [2.164, 0.338, 22.151], [7.193, 5.986, 17.498], [9.207, 5.731, 22.011], [7.417, 8.118, 25.328], [0.421, 6.872, 23.747], [3.916, 4.343, 23.959], [5.667, 5.454, 24.232], [3.915, 8.121, 25.334], [4.844, 7.629, 19.485], [5.667, 0.21, 24.241], [0.416, 4.342, 23.958], [9.166, 1.572, 25.721], [5.118, 5.787, 17.673], [2.165, 1.577, 25.728], [3.916, 2.873, 25.352], [5.667, 1.574, 25.718], [0.624, 6.677, 21.52], [0.862, 6.182, 17.497], [8.676, 8.984, 15.268], [2.167, 9.27, 25.765], [2.166, 4.022, 25.772], [0.618, 8.236, 17.387], [2.551, 2.77, 21.413], [9.163, 4.018, 25.77], [0.419, 9.596, 23.948], [3.909, 1.624, 23.765], [10.099, 8.375, 21.092], [2.165, 6.827, 25.712], [8.048, 2.53, 15.369], [7.415, 1.62, 23.763], [9.097, 9.541, 18.794], [2.235, 7.77, 21.141], [5.543, 5.656, 22.06], [7.126, 8.302, 21.198], [7.368, 6.377, 21.482], [0.62, 0.845, 19.892], [3.904, 6.872, 23.748], [8.544, 9.639, 20.656], [0.418, 8.12, 25.333], [5.668, 9.266, 25.76], [2.166, 0.216, 24.246], [7.416, 9.592, 23.942], [7.802, 3.502, 20.895], [7.788, 5.928, 19.609], [3.915, 9.597, 23.949], [3.8, 4.338, 21.582], [0.416, 2.873, 25.353], [3.874, 1.174, 21.262], [9.168, 6.822, 25.7], [0.64, 1.73, 21.657], [9.166, 5.453, 24.232], [2.166, 5.46, 24.237], [9.288, 4.377, 19.898], [5.562, 0.286, 22.156], [5.67, 4.019, 25.771], [5.229, 2.824, 21.482], [6.287, 1.358, 17.182], [5.665, 6.825, 25.699], [0.418, 1.624, 23.766], [7.416, 2.871, 25.349], [2.183, 5.389, 22.178], [9.134, 0.637, 22.016], [9.165, 9.263, 25.758], [0.364, 5.889, 19.556], [8.188, 2.174, 17.276], [9.168, 0.21, 24.241], [9.702, 3.26, 18.31], [7.415, 6.866, 23.745], [9.076, 8.494, 17.128], [6.762, 10.281, 13.547], [0.034, 3.466, 21.076], [7.722, 4.533, 13.88], [5.084, 8.42, 12.629], [2.522, 10.321, 17.631], [5.01, 10.07, 18.249], [9.664, 8.635, 13.187], [4.432, 8.273, 21.704], [1.234, 1.952, 17.972], [5.588, 1.38, 14.811], [9.272, 6.421, 17.266], [4.01, 1.717, 19.237], [9.846, 1.058, 16.807], [6.716, 6.962, 11.379], [3.824, 5.092, 19.731], [7.21, 3.926, 17.792], [1.477, 9.213, 19.516], [2.266, 9.102, 15.752], [6.912, 5.884, 15.557], [7.059, 8.063, 17.327], [1.928, 4.375, 16.994], [10.124, 4.6, 14.126], [10.242, 1.547, 14.543], [0.753, 9.94, 14.384], [6.394, 8.2, 14.877], [4.704, 9.802, 15.747], [9.113, 0.492, 12.74], [3.774, 9.905, 20.237], [4.969, 3.372, 18.069], [6.92, 2.199, 12.835]]}, "structure_after_r2SCAN": {"cell_angstrom": [10.5, 10.5, 31.0], "elements": "O O Si Si Si Si O Si O O O Si O O O O O O O O Si Si Si Si O O O O O O O Si O O O O O O Si O Si O O O Si Si Si Si O O Si Si Si O O O Si O O O O O O Si Si Si O O O O O O Hf O O O Hf O Hf O O Hf Hf O Hf O O O O Hf O Hf Hf O O O O O O O O O O O O O O O O Hf O O Hf Hf O Hf O O O O Hf Hf Hf O Hf Hf Hf Hf O O O O O O Hf O O O O Hf Hf O O Hf O O Pm O O Pm Pm Pm Pm Pm O O O Pm O O Pm Pm O O O O Pm O Pm O O O Pm O", "tags": "010000111110011101010010010000100010011011011011111011111011000100110000112111222221222122211122112221212111111212222112121212211211222112112121111111111111111111111111111111", "positions_angstrom": [[1.488, 1.186, 7.028], [3.509, 1.432, 9.957], [5.208, 3.607, 6.372], [2.001, 6.512, 8.593], [0.108, 1.765, 7.723], [2.524, 10.424, 6.802], [1.308, 2.487, 15.348], [0.662, 5.75, 14.008], [3.52, 3.182, 11.871], [3.589, 0.453, 12.355], [9.171, 2.639, 11.011], [10.142, 4.735, 8.022], [2.964, 9.984, 8.321], [9.743, 0.082, 10.257], [4.506, 9.531, 10.33], [0.713, 6.911, 15.168], [0.076, 7.246, 5.229], [2.442, 7.25, 17.476], [6.92, 10.474, 6.241], [7.7, 7.3, 13.262], [5.449, 0.636, 6.575], [6.545, 5.991, 6.514], [4.232, 4.686, 11.76], [3.738, 6.014, 6.237], [5.057, 3.62, 7.989], [6.794, 3.788, 9.845], [7.717, 6.801, 5.758], [5.443, 2.107, 5.895], [2.614, 6.814, 5.404], [1.752, 9.341, 5.87], [2.039, 7.099, 10.08], [5.653, 4.68, 9.052], [9.348, 0.839, 7.213], [1.266, 7.563, 7.597], [2.009, 4.829, 14.204], [9.539, 5.99, 7.202], [3.376, 6.123, 7.822], [2.555, 8.558, 12.084], [8.304, 3.962, 10.472], [9.103, 8.836, 6.343], [3.984, 9.376, 11.885], [0.477, 1.982, 9.248], [10.342, 3.314, 7.242], [7.182, 0.339, 10.795], [7.326, 0.837, 12.398], [9.23, 7.217, 6.158], [2.924, 1.701, 11.449], [3.739, 6.737, 18.325], [4.636, 5.181, 10.188], [9.142, 4.521, 9.23], [10.355, 1.551, 10.659], [4.172, 0.146, 9.2], [2.142, 7.025, 11.693], [3.778, 3.336, 15.688], [8.169, 5.086, 11.593], [0.789, 6.708, 12.587], [2.229, 3.823, 15.463], [7.96, 9.428, 8.438], [1.254, 1.608, 11.588], [8.347, 8.467, 10.875], [6.523, 4.466, 5.946], [3.907, 4.44, 5.809], [3.986, 0.092, 6.055], [8.275, 9.841, 10.048], [1.427, 7.761, 5.98], [8.323, 10.082, 7.011], [5.536, 4.979, 12.604], [3.141, 5.845, 12.068], [5.176, 6.732, 6.047], [1.083, 5.178, 8.633], [6.45, 5.825, 8.164], [5.37, 0.556, 8.194], [6.695, 2.527, 21.227], [7.248, 1.633, 19.555], [7.006, 4.879, 23.547], [1.758, 0.804, 21.762], [6.893, 6.121, 17.135], [8.822, 6.306, 21.677], [7.007, 8.66, 24.926], [0.011, 7.413, 23.344], [3.506, 4.885, 23.556], [5.257, 5.995, 23.83], [3.505, 8.663, 24.932], [4.383, 8.009, 19.056], [5.257, 0.751, 23.838], [0.007, 4.884, 23.556], [8.756, 2.114, 25.319], [4.834, 5.96, 17.411], [1.756, 2.119, 25.326], [3.506, 3.415, 24.95], [5.257, 2.116, 25.316], [0.189, 7.131, 21.12], [0.502, 6.416, 17.273], [8.426, 9.29, 15.115], [1.757, 9.811, 25.363], [1.756, 4.563, 25.369], [0.2, 8.492, 17.383], [2.064, 3.234, 21.018], [8.753, 4.559, 25.368], [0.009, 10.138, 23.546], [3.499, 2.166, 23.363], [9.683, 8.862, 20.465], [1.755, 7.368, 25.31], [7.67, 2.513, 15.407], [7.005, 2.161, 23.361], [8.091, 10.045, 18.331], [1.842, 8.204, 20.784], [5.051, 6.19, 21.645], [6.698, 8.733, 20.815], [6.957, 6.73, 21.061], [0.154, 1.167, 19.549], [3.494, 7.414, 23.346], [8.102, 10.079, 20.289], [0.008, 8.661, 24.931], [5.259, 9.807, 25.358], [1.757, 0.757, 23.844], [7.007, 10.134, 23.54], [7.206, 4.383, 20.776], [7.505, 6.46, 19.205], [3.505, 10.138, 23.546], [3.322, 4.795, 21.18], [0.006, 3.414, 24.951], [3.447, 1.635, 20.861], [8.758, 7.364, 25.298], [0.17, 2.136, 21.272], [8.756, 5.995, 23.83], [1.756, 6.001, 23.835], [8.788, 4.744, 19.461], [5.266, 0.919, 21.704], [5.26, 4.561, 25.369], [4.785, 3.327, 20.853], [5.806, 1.623, 17.089], [5.255, 7.367, 25.297], [0.008, 2.166, 23.364], [7.006, 3.412, 24.947], [1.724, 5.866, 21.78], [8.718, 1.049, 21.682], [8.755, 9.804, 25.356], [-0.038, 6.131, 19.28], [7.906, 2.186, 17.439], [8.758, 0.751, 23.839], [9.45, 3.488, 18.054], [7.005, 7.408, 23.342], [8.687, 8.74, 16.957], [6.426, 10.455, 13.445], [-0.666, 3.793, 20.8], [7.6, 4.496, 13.8], [5.044, 8.372, 12.548], [2.199, 10.548, 17.338], [4.462, 10.393, 17.869], [9.509, 8.711, 13.126], [4.03, 8.617, 21.284], [0.965, 2.287, 17.723], [5.475, 1.586, 14.788], [8.973, 6.582, 16.95], [3.332, 2.118, 18.825], [9.604, 1.188, 16.82], [6.695, 6.944, 11.436], [3.328, 5.491, 19.333], [7.009, 4.112, 17.868], [1.18, 9.684, 19.25], [2.046, 9.1, 15.654], [6.58, 5.838, 15.262], [6.725, 8.134, 16.909], [1.609, 4.571, 16.832], [9.864, 4.84, 14.032], [9.906, 1.391, 14.642], [0.556, 9.963, 14.325], [6.219, 8.415, 14.659], [4.406, 9.884, 15.558], [8.889, 0.474, 12.755], [3.433, 10.317, 19.955], [4.682, 3.621, 17.862], [6.851, 2.337, 12.775]]}, "notes_on_the_results": {"known_limit": "Where our DFT code holds a lanthanide's 4f shell in the core, it uses pslibrary's PAW files with an added f projector. That projector was set by agreement with VASP, so a repeat in VASP isn't wholly independent. "}, "run_times": ["melt and quench of 2 cells with the learned potential PET-MAD, 64 runs (174 atoms): 4,081 to 6,000 s each on 4 vCPUs (AMD EPYC).", "r²SCAN relaxation in our DFT code, 128 runs (174 atoms): 169 to 997 s each on 16 vCPUs (AMD EPYC, Intel Xeon).", "HSE06 single point in our DFT code, 4 runs (174 atoms): 548 to 1,548 s each on 16 vCPUs (AMD EPYC, Intel Xeon)."]}